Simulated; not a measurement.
{"formula": "Ba3SiS5", "space_group": "Pnma", "property": "effective masses", "method": {"name": "r²SCAN+rVV10 without spin–orbit coupling or phonons, as the bare bands' conductivity masses, averaged over each edge's carriers at 300 K", "program": "The DFT code and BoltzTraP2 26.3.1", "known_error": "We have no test on bands as narrow as its holes', whose masses depend strongly on the functional, and whose real carriers often hop as small polarons, while in our tests the electrons' masses of 12 semiconductors were 8% off HSE06's."}, "notes": ["A carrier's mass is the harmonic mean over directions.", "The distance to the next band is the least at one k-point, among the states within 0.1 eV of the edge.", "The remaining notes are on the crystal's structure and ground state.", "The gap in r²SCAN+rVV10 is typically 20 to 30% too narrow, by our tests."], "values": {"electron_mass_mₑ": 0.88, "electron_masses_by_direction_mₑ": {"along c": 0.74, "along b": 0.82, "along a": 1.2}, "electron_density_of_states_mass_mₑ": 0.88, "effective_density_of_conduction_states_at_300_K_per_cm3": 2.1e+19, "conduction_bottom_at": "Γ", "distance_to_the_next_conduction_band_eV": 0.0, "hole_mass_mₑ": 3.7, "hole_masses_by_direction_mₑ": {"along a": 2.3, "along b": 5.0, "along c": 5.7}, "hole_density_of_states_mass_mₑ": 5.0, "effective_density_of_valence_states_at_300_K_per_cm3": 2.8e+20, "valence_top_at": "Γ", "distance_to_the_next_valence_band_eV": 0.0}, "structure": {"cell": {"a": 11.941, "b": 9.478, "c": 8.545}, "sites": [["Ba", "4c", 0.0225, 0.25, 0.1128], ["Ba", "8d", 0.1815, 0.0193, 0.5763], ["Si", "4c", 0.4024, 0.25, 0.8062], ["S", "4c", 0.2266, 0.25, 0.8497], ["S", "4c", 0.2664, 0.25, 0.3178], ["S", "4c", 0.4946, 0.25, 0.0161], ["S", "8d", 0.0554, 0.5644, 0.1851]], "relaxed_in": "r²SCAN+rVV10", "starting_structure": "a measured one from the Crystallography Open Database"}, "ground_state": {"method": "r²SCAN+rVV10", "program": "dft", "energy_above_hull_meV_per_atom": 0, "magnetic_order": "none"}, "run_times": {"this_property": ["r²SCAN+rVV10 single point with band energies, 6 runs (36 atoms, 12 k-points): from 17 s (bands at 14 k-points) to 3.0 min (bands at 320 k-points) on 16 vCPUs (AMD EPYC), summing to 7.7 min.", "BoltzTraP2, band interpolation and Boltzmann transport (36 atoms, 16 bands, 375 irreducible k-points): 7 s on 4 vCPUs (Intel Xeon).", "Together these used 2.1 vCPU-hours."]}}